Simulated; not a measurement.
{"formula": "HfIr2Pd", "space_group": "P4/mmm", "property": "electric field gradients and quadrupole couplings", "method": {"name": "r²SCAN", "program": "our DFT code", "known_error": "These runs use's own PAW data, which differ from the ground state's."}, "notes": ["The gradients are for atoms at rest. Vzz is the tensor's principal value of largest size. A coupling is the size of eQVzz/h, for the isotope's tabulated quadrupole moment Q (Stone, IAEA, INDC(NDS)-0833, 2021).", "Spin–orbit coupling is left out, which can move the gradients at and beside Hf and Ir. In our tests it moved some heavy elements' by next to nothing, and Bi's in Bi₂Se₃ by over half."], "caution": "Some of these results are doubtful; see the notes after them.", "structure": {"cell": {"a": 3.979, "c": 3.898}, "sites": [["Hf", "1a", 0, 0, 0], ["Ir", "2e", 0, 0.5, 0.5], ["Pd", "1c", 0.5, 0.5, 0]], "relaxed_in": "r²SCAN", "starting_structure": "a calculated one from the Alexandria database"}, "values": {"sites": {"Hf": {"Vzz_1e21_V_per_m2": -6.81, "asymmetry": 0.0, "isotope": "177Hf", "quadrupole_coupling_size_MHz": 555, "highest_NQR_line_MHz": 119}, "Ir": {"Vzz_1e21_V_per_m2": 8.19, "asymmetry": 0.39, "Vzz_axis": "along c", "isotope": "191Ir", "quadrupole_coupling_size_MHz": 162, "highest_NQR_line_MHz": 82.8}, "Pd": {"Vzz_1e21_V_per_m2": -2.14, "asymmetry": 0.0, "isotope": "105Pd", "quadrupole_coupling_size_MHz": 34.1, "highest_NQR_line_MHz": 10.2}}}, "ground_state": {"method": "r²SCAN", "program": "our DFT code", "energy_above_hull_meV_per_atom": 85, "magnetic_order": "none"}, "notes_on_the_results": {"notes": ["By Löwdin's projections in our DFT code, Ir's d orbitals hold 7.97 electrons, and dxy + dx²−y² − (dxz + dyz)/2 − dz² is −0.09, with z along the axis of Vzz. These counts move charge from anions to cations, so they compare only between sites with like neighbours, and to about 0.03 electron. A positive imbalance makes Vzz more positive, but uneven p orbitals, which aren't counted, often outweigh it.", "The gradient at Pd is what is left of large parts that cancel. In our repeats of gradients over 0.3 × 10²¹ V/m² that passed our other checks, our DFT code's and VASP's sizes differed by over a quarter at 3 of 36 sites of Pd.", "The gradient at Ir is less sure than the known error says.", "At Hf and Pd, a coarser mesh of k-points may change the gradient by up to a quarter, or by 0.04 × 10²¹ V/m² where it is small."]}, "run_times": {"this_property": ["Our DFT code, r²SCAN single point with electric field gradients (4 atoms, 15,680 k-points): 1.8 min on 4 vCPUs (Intel Xeon).", "Our DFT code, r²SCAN single point with electric field gradients on a coarser k-mesh as a check (4 atoms, 6,300 k-points): 48 s on 4 vCPUs (Intel Xeon).", "Our DFT code, r²SCAN single point (4 atoms, 3,528 k-points): 29 s on 4 vCPUs (AMD EPYC).", "Together these used 12 vCPU-minutes."]}}